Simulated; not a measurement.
{"formula": "Bi1.792Sb0.208S3", "space_group": "Pnma", "property": "random alloy", "of": {"alloy": "(Bi1-xSbx)2S3", "x": 0.104}, "method": {"name": "r²SCAN+rVV10 on a special quasirandom cell of 120 atoms, at 0 K and without the entropy of mixing; the gap is HSE06's without spin–orbit coupling, self-consistent on one k-point, plus what a dense mesh adds in the end members, and with degenerate band edges averaged", "program": "The DFT code, and icet 4.0 for the arrangement", "known_error": "In our tests on 56 compounds of Tl, Pb or Bi, HSE06 without spin–orbit coupling missed the measured gap by 0.5 eV on average, and was usually too wide; in 15 alloys, mostly of tetrahedral semiconductors, its bowing was 0.2 eV off on average."}, "notes": ["A point with no name holds a band edge of an end member, and in the alloy may lie on a valley's slope.", "In our tests two codes' mixing energies differed by up to 1.3 meV per atom, which here would be 0.03 eV in the interaction parameter.", "Sb is spread evenly over 2 kinds of site, though real atoms may prefer one.", "Coordinates of k are in the reciprocal axes of the conventional cell."], "structure": {"cell": {"a": 11.38, "b": 3.972, "c": 11.092}, "sites": [[{"Bi": 0.896, "Sb": 0.104}, "4c", 0.0158, 0.25, 0.1744], [{"Bi": 0.896, "Sb": 0.104}, "4c", 0.3407, 0.25, 0.9671], ["S", "4c", 0.049, 0.25, 0.6283], ["S", "4c", 0.2132, 0.25, 0.3069], ["S", "4c", 0.3781, 0.25, 0.5575]], "relaxed_in": "r²SCAN+rVV10", "starting_structure": "one between the relaxed Bi2S3 and Sb2S3, both begun in the structure of Bi2S3, which is a measured one from the Crystallography Open Database"}, "values": {"band_gap_eV": 1.93, "band_gap_with_spin_orbit_eV": 1.49, "gap_type": "indirect", "valence_top_at": "near k = (0.33, 0, 0)", "conduction_bottom_at": "Γ", "least_direct_gap_eV": 2.05, "gaps_to_the_conduction_edge_at_other_points_eV": {"near k = (0, 0.26, 0)": 2.08, "zone-boundary point k = (0, 0, 0.5)": 2.08}, "bowing_at_this_x_eV": 0.69, "bowing_with_spin_orbit_eV": 0.83, "end_members_gaps_in_this_structure_eV": {"Bi2S3": 1.98, "Sb2S3": 1.82}, "mixing_energy_meV_per_atom": 0.6, "interaction_parameter_eV_per_shared_site": 0.017, "formation_energy_eV_per_atom": -0.439, "density_g_per_cm3": 6.57, "volume_Å3_per_atom": 25.07, "volume_above_vegards_law_percent": 0.1}, "ground_state": {"method": "r²SCAN+rVV10", "program": "dft", "energy_above_hull_meV_per_atom": 1}, "notes_on_the_results": {"notes": ["The gap with spin–orbit coupling is HSE06's, less the 0.44 eV that the coupling takes from r²SCAN+rVV10's gap in this cell.", "The bowing is of the gap from near k = (0.33, 0, 0) to Γ, which is 1.98 eV in Bi2S3 and 2.09 in Sb2S3.", "The structure is the supercell's average, in Bi2S3's symmetry, and the atoms lie up to 0.15 Å from its sites. A learned potential took the relaxation's first steps, and DFT finished it.", "The formation energy is relative to rhombohedral Bi, rhombohedral Sb and orthorhombic S₈."]}, "run_times": {"this_property": ["r²SCAN+rVV10 single point, 2 runs (20 atoms): 8 s (12 k-points) and 31 s (20 k-points, spin-polarised) on 4 vCPUs.", "r²SCAN+rVV10 relaxation (20 atoms, 20 k-points, 7 steps): 17 s on 4 vCPUs (AMD EPYC 9R45).", "r²SCAN+rVV10 relaxation (20 atoms, 90 k-points, 2 steps): 17 s on 16 vCPUs (AMD EPYC).", "r²SCAN+rVV10 single point with band energies, 3 runs (20 atoms, 20 k-points): from 5 s (bands at 22 k-points) to 8 s (bands at 59 k-points) on 16 vCPUs (AMD EPYC), summing to 20 s.", "r²SCAN+rVV10 single point with band energies, 2 runs (20 atoms, 20 k-points, bands at 10 k-points): 9 to 11 s each on 4 vCPUs (AMD EPYC).", "r²SCAN+rVV10+SOC single point with band energies, 2 runs (20 atoms, 12 k-points): 13 s (bands at 16 k-points) and 18 s (with a search for the band edges over many further k-points) on 16 vCPUs (AMD EPYC).", "The learned potential PET-MAD, first guess at the structure, which DFT may not use (20 atoms): 12 s on 4 vCPUs (Intel Xeon).", "r²SCAN+rVV10 single point, 4 runs (20 atoms): from 31 s to 54 s (both of those: 48 k-points) on 4 vCPUs (Intel Xeon), summing to 2.5 min.", "r²SCAN+rVV10 relaxation, 4 runs: from 7 s (20 atoms, 12 k-points, 6 steps) to 5.0 min (120 atoms, 2×2×2 k-mesh, 7 steps) on 16 vCPUs (Intel Xeon), summing to 5.8 min.", "r²SCAN+rVV10 relaxation (20 atoms, 12 k-points, 7 steps): 43 s on 4 vCPUs (Intel Xeon).", "r²SCAN+rVV10 single point with band energies, 4 runs: from 6 s (20 atoms, 20 k-points, bands at 18 k-points) to 79 s (120 atoms, 1 k-point, bands at 5 k-points) on 16 vCPUs (Intel Xeon), summing to 1.8 min.", "r²SCAN+rVV10 single point with band energies, 4 runs (20 atoms): from 12 s to 23 s (both of those: 20 k-points, bands at 8 k-points) on 4 vCPUs (Intel Xeon), summing to 63 s.", "The learned potential PET-MAD, relaxations of the shaken end members, with the choice of their supercell (120 atoms): 51 s on 4 vCPUs (Intel Xeon).", "HSE06 single point with band energies, 2 runs (20 atoms, bands at 5 k-points): 20 s (32 k-points) and 21 s (24 k-points) on 32 vCPUs (Intel Xeon).", "HSE06 single point with band energies, 2 runs (20 atoms, 6 k-points, bands at 5 k-points): 47 to 60 s each on 16 vCPUs (Intel Xeon).", "icet and the learned potential PET-MAD, search for a special quasirandom structure, and its relaxation to start DFT from (120 atoms): 66 s on 4 vCPUs (Intel Xeon).", "r²SCAN+rVV10+SOC single point with band energies, 3 runs: from 10 s (20 atoms, 6 k-points, bands at 5 k-points) to 4.1 min (120 atoms, 1 k-point, bands at 2 k-points) on 16 vCPUs (Intel Xeon), summing to 4.5 min.", "HSE06 single point with unfolded bands (120 atoms, 1 k-point, bands at 5 k-points): 72 min on 32 vCPUs (Intel Xeon).", "Together these used 43 vCPU-hours.", "Of these, the runs added for a random alloy's supercell (methods run: r²SCAN+rVV10, a learned potential, HSE06, r²SCAN+rVV10+SOC) used 43 vCPU-hours.", "A calculation may also rest on runs that weren't added for it.", "Its runs, timed or not, include those on its pure end members."]}}